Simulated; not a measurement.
{"formula": "Dy2Mo3O10(SeO3)2·H2O", "space_group": "P2_1/m", "property": "orbital make-up of the electronic states", "method": {"name": "r²SCAN, with Löwdin's projections of the states", "program": "our DFT code", "known_error": "In our tests on 61 crystals, our DFT code and VASP agreed within 0.05 eV on a centre and 1 point on a share nine times in ten, but another choice of orbitals often changes a share by 10 to 60% of itself, and typically moves a centre by 0.1 eV, or by 0.3 for an early metal's d and 0.7 for a metal's p."}, "notes": ["Our DFT code projects the states on free atoms' orbitals, made orthogonal by Löwdin's method, and our own script averages over energy, so counts and shares are approximate.", "A shell's centre is the mean energy of the middle 80% of its filled states, over all its element's atoms, and its marks are the means around their 10% and 90% points. Its count includes its share of the bonds, so a formally empty shell has one too.", "What a shell has below the lowest energy that is counted, as in the 2s bands of N, O and F, is left out, so its count can be short.", "Energies are from the valence-band top, and states are counted down to −12 eV. A shell may have gaps between its marks, so its centre is a mean and needn't be a level. Weight in a distant band can pull a mark far out, and the centre too.", "The shares of the highest filled and the lowest empty state are means over any states that are degenerate with them. Those within 0.3 eV can differ, since a flatter band nearby can outweigh that state.", "The rest of the states lies in shells that aren't named, such as most elements' outer s, or in no orbital, as between the atoms. Most metals' empty p shells aren't projected on, so their neighbours' counts and shares take in part of that weight.", "The d shell of Dy is wide enough to take in part of the neighbours' states, so its weight in the filled states can be too high.", "These states are calculated without spin–orbit coupling, which would split Se 4p.", "The remaining notes are on the crystal's structure and ground state.", "Dy is calculated as trivalent, with its 4f electrons held in the core, so their moment and levels are left out. Its PAW file is pslibrary's, regenerated with an added f projector that was set by agreement with VASP.", "The gap in r²SCAN is typically 20 to 30% too narrow, by our tests."], "structure": {"cell": {"a": 6.762, "b": 7.196, "c": 14.148, "beta": 99.56}, "sites": [["Dy", "2e", 0.1172, 0.25, 0.0393], ["Dy", "2e", 0.7531, 0.25, 0.6228], ["Mo", "2e", 0.6332, 0.25, 0.1674], ["Mo", "4f", 0.2889, 0.0042, 0.6372], ["H", "4f", 0.2518, 0.1434, 0.8549], ["Se", "2e", 0.2452, 0.25, 0.3089], ["Se", "2e", 0.708, 0.25, 0.8841], ["O", "2e", 0.201, 0.25, 0.8866], ["O", "2e", 0.3021, 0.25, 0.1975], ["O", "2e", 0.4061, 0.25, 0.6308], ["O", "2e", 0.4788, 0.25, 0.0561], ["O", "2e", 0.7309, 0.25, 0.3239], ["O", "2e", 0.786, 0.25, 0.7776], ["O", "2e", 0.8744, 0.25, 0.1386], ["O", "4f", 0.0472, 0.0732, 0.6445], ["O", "4f", 0.1506, 0.5736, 0.0551], ["O", "4f", 0.2656, 0.5659, 0.5187], ["O", "4f", 0.3826, 0.061, 0.3566], ["O", "4f", 0.3764, 0.5057, 0.7857]], "relaxed_in": "r²SCAN", "starting_structure": "a measured one from the Crystallography Open Database"}, "values": {"filled_shells": {"Dy 5d": {"electrons_per_atom": 1.1, "centre_eV": -3.85, "lower_mark_eV": -6.4, "upper_mark_eV": -1.6}, "Mo 4d": {"electrons_per_atom": 3.3, "centre_eV": -4.99, "lower_mark_eV": -6.7, "upper_mark_eV": -3.3}, "H 1s": {"electrons_per_atom": 0.4, "centre_eV": -7.09, "lower_mark_eV": -7.5, "upper_mark_eV": -4.8}, "Se 4p": {"electrons_per_atom": 2.1, "centre_eV": -4.93, "lower_mark_eV": -6.7, "upper_mark_eV": -1.4}, "O 2p": {"electrons_per_atom": 4.8, "centre_eV": -3.19, "lower_mark_eV": -6.2, "upper_mark_eV": -1.2}}, "shares_within_0.3_eV_of_the_valence_band_top_percent": {"O 2p": 74, "Se 4p": 12, "Dy 5d": 2, "Mo 4d": 1, "the rest": 12}, "shares_within_0.3_eV_of_the_conduction_band_bottom_percent": {"Mo 4d": 65, "O 2p": 27, "Dy 5d": 3, "the rest": 5}, "shares_of_the_highest_filled_state_percent": {"O 2p": 73, "Se 4p": 13, "Dy 5d": 2, "Mo 4d": 1, "the rest": 11}, "shares_of_the_lowest_empty_state_percent": {"Mo 4d": 66, "O 2p": 26, "Dy 5d": 3, "Se 4p": 1, "the rest": 4}}, "ground_state": {"method": "r²SCAN", "program": "our DFT code", "energy_above_hull_meV_per_atom": 0, "magnetic_order_without_4f_moments": "none"}, "run_times": {"this_property": ["Our DFT code, r²SCAN single point with density of states (52 atoms, 48 k-points, 288-point k-mesh for the density of states): 2.9 min on 16 vCPUs (AMD EPYC)."]}}